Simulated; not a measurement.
{"formula": "Sr2Ag2TeSF2", "space_group": "P4mm", "property": "piezoelectric response", "method": {"name": "r²SCAN, from the Berry phases and stresses of strained cells, the Born charges and the vibrations at Γ, at 0 K", "program": "dft", "known_error": "In our tests of r²SCAN on three crystals like wurtzite, d₃₃ was 2 to 20% from the measured one, and a soft crystal's coefficients, or those whose electrons' and atoms' parts largely cancel, can be much further off."}, "notes": ["The coefficients are the independent ones of one domain, in Voigt's notation, with x along a and y in the plane of a and b. e is for a held strain, and d for a free crystal. Both change sign in the inverted crystal.", "The values leave out spin–orbit coupling.", "The remaining notes are on the crystal's structure and ground state.", "r²SCAN puts Cu's and Ag's filled d levels too high, so such a compound's gap is typically 0.6 to 1.1 eV too narrow, and can close.", "With spin–orbit coupling a gap in r²SCAN is usually too narrow, so it needn't be nearer the real one than the gap without."], "caution": "Some of these results are doubtful; see the notes after them.", "values": {"largest_longitudinal_e_C_per_m2": 0.06, "largest_longitudinal_d_pC_per_N": 0.9, "largest_shear_d_pC_per_N": 1.6, "size_of_hydrostatic_d_pC_per_N": 0.5, "largest_longitudinal_g_mV_m_per_N": 7.6, "largest_thickness_coupling_k2_percent": 0.0, "largest_shear_thickness_coupling_k2_percent": 0.1, "largest_clamped_film_e31f_C_per_m2": 0.03, "largest_harvesting_figure_GPa": 0.01, "e_C_per_m2": {"e15": 0.05, "e31": 0.01, "e33": 0.05}, "d_pC_per_N": {"d15": 1.6, "d31": -0.2, "d33": 0.9}, "elastic_constants_GPa": {"C11": 109, "C12": 30.4, "C13": 43.8, "C33": 71.9, "C44": 31.2, "C66": 23.1}}, "structure": {"cell": {"a": 4.198, "c": 9.432}, "sites": [["Ag", "2c", 0.5, 0, 0], ["Sr", "1a", 0, 0, 0.32], ["Sr", "1b", 0.5, 0.5, 0.6077], ["Te", "1a", 0, 0, 0.7892], ["S", "1b", 0.5, 0.5, 0.181], ["F", "2c", 0.5, 0, 0.4672]], "relaxed_in": "r²SCAN", "starting_structure": "a calculated one from the Open Quantum Materials Database"}, "ground_state": {"method": "r²SCAN", "program": "dft", "energy_above_hull_meV_per_atom": 44, "magnetic_order": "none"}, "notes_on_the_results": {"notes": ["The longitudinal e is largest in size along any direction 41° from c, at +0.06 C/m². Of that, −0.01 comes from the electrons with the atoms held, and +0.07 from the atoms' shifts, to which the vibration at 204 cm⁻¹ (62% S, 15% Sr and 14% F, by kinetic energy) gives +0.25.", "A plate's most nearly longitudinal thickness vibration has a coupling k² of under 0.1%, however the plate is cut. A shear thickness vibration's k² is up to 0.1%, with the normal along any direction normal to c. Its motion is along (x, y, z) = (0.00, 0.00, 1.00) if the normal lies along x, with an e of 0.05 C/m² in size and a stiffness at zero field of 31.2 GPa. The static permittivity along that normal is 17.4.", "In a film that its substrate holds in the plane, the transverse coefficient e₃₁,f, which is the charge on its faces for a stretch in the plane, is up to 0.03 C/m² in size, with the film's normal along (x, y, z) = (0.48, 0.48, 0.73). The harvesting figure e₃₁,f²/ε is under 0.1 GPa.", "In size, the largest longitudinal d is 0.9 pC/N, along any direction 24° from c. The largest voltage coefficient g of a plate with electrodes on its faces, which is d over the free crystal's permittivity, both along its normal, is 7.6 mV m/N, along c. The largest shear coefficient of any cut is 1.6 pC/N in size, with the field along any direction normal to c, and the shear in a plane that contains the field. The hydrostatic coefficient, which is the polarisation that an equal pressure on all sides gives, is 0.5 pC/N in size. For a field along the polar axis, in whichever sense gives the larger result, the least of the three principal strain coefficients is −0.2 pC/N. That is no further from zero than its error of 0.8 pC/N, so its sign isn't settled.", "No total e here reaches 0.1 C/m², and two programs' values can differ by 0.02 C/m², so e and the figures that follow from it are rough."]}, "run_times": {"this_property": ["r²SCAN DFPT Γ-point phonons, permittivity and Born charges with their ground state (8 atoms, 128 k-points, 432-point k-mesh for the density and further k-points of its own for the field's response): 58 s on 16 vCPUs (Intel Xeon).", "r²SCAN single point with Berry-phase polarisation, 5 runs (8 atoms, 256 k-points): 26 to 57 s each on 4 vCPUs (Intel Xeon), summing to 3.0 min.", "Together these used 28 vCPU-minutes."]}}